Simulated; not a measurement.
{"formula": "BeS", "space_group": "R3m", "property": "Seebeck coefficient against doping and temperature", "of": {"carriers": "holes"}, "method": {"name": "Boltzmann equation at a constant relaxation time, on HSE06's bands with spin–orbit coupling, as our own script fitted them to its levels and r²SCAN's", "program": "The DFT code and BoltzTraP2 26.3.1", "known_error": "In our only tests with gaps over 1 eV in r²SCAN, on three oxides and TiCoSb, whose gaps reach 2.2 eV, it fell short of all 14 measured coefficients, typically by a third."}, "notes": ["BoltzTraP2 interpolated the bands from 25 k-points that symmetry leaves distinct, and misses further points near the edges by about 13 meV.", "Each mass is that of one parabolic band with as many holes and the same conductivity or Seebeck coefficient.", "While one sign of carrier conducts, the coefficient depends on how the relaxation time changes with energy, and not on its length. The second set of values has scattering in proportion to the density of states, which in doped crystals missed measurements by more, nearly always falling short, and sometimes had the wrong sign.", "Doping only moves the Fermi level in the static crystal's bands, which is crude at 10²¹ per cm³. Phonon drag and polarons are left out, and whether the crystal can be so doped or so heated isn't calculated.", "The remaining notes are on the crystal's structure and ground state.", "The gap in r²SCAN is typically 20 to 30% too narrow, by our tests."], "caution": "Some of these results are doubtful; see the notes after them.", "structure": {"cell": {"a": 3.442, "c": 168.762}, "sites": [["Be", "3a", 0, 0, 0], ["Be", "3a", 0, 0, 0.0334], ["Be", "3a", 0, 0, 0.0668], ["Be", "3a", 0, 0, 0.1168], ["Be", "3a", 0, 0, 0.1668], ["Be", "3a", 0, 0, 0.2167], ["Be", "3a", 0, 0, 0.2667], ["Be", "3a", 0, 0, 0.3167], ["Be", "3a", 0, 0, 0.3834], ["Be", "3a", 0, 0, 0.4335], ["Be", "3a", 0, 0, 0.4834], ["Be", "3a", 0, 0, 0.5334], ["Be", "3a", 0, 0, 0.5834], ["Be", "3a", 0, 0, 0.6334], ["Be", "3a", 0, 0, 0.6834], ["Be", "3a", 0, 0, 0.7501], ["Be", "3a", 0, 0, 0.8001], ["Be", "3a", 0, 0, 0.8501], ["Be", "3a", 0, 0, 0.9001], ["Be", "3a", 0, 0, 0.95], ["S", "3a", 0, 0, 0.0125], ["S", "3a", 0, 0, 0.0459], ["S", "3a", 0, 0, 0.0793], ["S", "3a", 0, 0, 0.1293], ["S", "3a", 0, 0, 0.1793], ["S", "3a", 0, 0, 0.2292], ["S", "3a", 0, 0, 0.2792], ["S", "3a", 0, 0, 0.3292], ["S", "3a", 0, 0, 0.396], ["S", "3a", 0, 0, 0.446], ["S", "3a", 0, 0, 0.4959], ["S", "3a", 0, 0, 0.5459], ["S", "3a", 0, 0, 0.5959], ["S", "3a", 0, 0, 0.6458], ["S", "3a", 0, 0, 0.6959], ["S", "3a", 0, 0, 0.7626], ["S", "3a", 0, 0, 0.8126], ["S", "3a", 0, 0, 0.8626], ["S", "3a", 0, 0, 0.9125], ["S", "3a", 0, 0, 0.9625]], "relaxed_in": "r²SCAN", "starting_structure": "a guess, made by putting other elements into another crystal's structure, and relaxing or resizing it with learned potentials"}, "values": {"seebeck_coefficient_microvolt_per_K": null}, "ground_state": {"method": "r²SCAN", "program": "dft", "energy_above_hull_meV_per_atom": 0, "magnetic_order": "none"}, "notes_on_the_results": {"notes": ["The interpolation misses further points near the edges by about 13 meV, which is more than our check allows. So the figures are only a guide, and aren't counted as this crystal's values.", "The bands are r²SCAN's, corrected by a fit to HSE06's own levels at 25 k-points. Near the edges the fit misses a point that is left out of it by about 6 meV, on average.", "The bands have a gap of 4.07 eV, against a gap of 3.57 eV in r²SCAN with spin–orbit coupling.", "Within 0.3 eV of their top, the valence bands have maxima at Γ (one valley, shared by 2 bands), at Γ (one valley, shared by 2 bands, 0.04 eV lower), at the zone-boundary point k = (0, 0, 1.5) (one valley, 0.08 eV lower), at the zone-boundary point k = (0, 0, 1.5) (one valley, 0.10 eV lower) and further off at other points. Here k is in the reciprocal axes of the conventional cell. Valleys with a barrier of under 15 meV between them count as one.", "The values without an axis are for grains of all orientations side by side. It can conduct under 5% as well along c as it does at best, so the coefficient there is of little use.", "The highest power factor is sought among the dopings of 10¹⁷ to 10²¹ per cm³ that give the coefficient the carriers' own sign, and leave the Fermi level within 0.5 eV of the gap. At 900 K it is still rising at one of those limits. At 300 K its coefficient is under 100 μV/K in size, so the carriers' own conduction of heat would leave a poor thermoelectric."]}, "run_times": {"this_property": ["r²SCAN+SOC single point with band energies, 3 runs (40 atoms, 49 k-points): from 37 s (bands at 5 k-points) to 2.7 min (bands at 49 k-points) on 16 vCPUs (Intel Xeon), summing to 5.0 min.", "Gaussian-process model of a hybrid's correction to the bands, 3 runs: 2 s each on 4 vCPUs (AMD EPYC), summing to 6 s.", "HSE06+SOC single point with band energies, 4 runs (40 atoms, 25 k-points, light settings): from 13 min (bands at 2 k-points) to 19 min (bands at 6 k-points) on 16 vCPUs (Intel Xeon), summing to 69 min.", "BoltzTraP2, band interpolation and Boltzmann transport (40 atoms, 106 bands, 25 irreducible k-points): 7 s on 4 vCPUs (AMD EPYC).", "BoltzTraP2, band interpolation and search for valleys (40 atoms, 106 bands, 25 irreducible k-points): 15 s on 4 vCPUs (AMD EPYC).", "Together these used 20 vCPU-hours."]}}